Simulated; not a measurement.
{"film": "amorphous In–Ga–Zn oxide (In:Ga:Zn = 10:1:1)", "defect": "one added H", "method": "Plane-wave PAW DFT in VASP 6.6.1, with the potentials In_d, Ga_d_GW, Zn, O and H, at 450 eV, in a periodic amorphous cell of about 72 metal atoms, made self-consistent at the one k-point (¼, ¼, ¼). Each run begins with a rough one in PBEsol, which in a charged cell gives a BRMIX warning, as it starts from neutral atoms. Every run is a single point at a structure that r²SCAN relaxed in our DFT code, in a cell that a learned potential had quenched. A defect's structure is a minimum from a search about one site. It needn't be the lowest there, nor its charge the stable one. The cell has one defect for about 100 O, and a uniform background cancels any charge. Its O are matched to the perfect film's by the least movement, which also names any vacant site, and a distance from the defect is from the nearest of that site and its H. The O K edge is the absorption of X-rays by one O's 1s electron, in the dipole approximation, as the mean of three polarisations. The cell is made self-consistent, without spin, with a whole 1s electron or half of one taken from that O and from the cell, in the meta-GGA r²SCAN or LAK. With that density held, the empty levels are found at four special k-points. A line's energy is its level, plus the cost in total energy of the whole hole in the same functional, plus one constant for each method, which puts crystalline ZnO's highest peak at 537.6 eV, the median of seven published spectra, which span 1.1 eV. Lines are Gaussians, 1 eV wide at half height, and there are no vibrations or excitations of a second electron. Everything is for 528 to 548 eV. The edge is where the cross-section first reaches 0.25 Mb, the mean energy is weighted by it, and a peak is a maximum that stands out by 3% of the highest. An initial-state shift is the depth of r²SCAN's 1s level with no hole, less the mean in the perfect cell. For that, the levels of the half of the atoms that lie furthest from the defect are aligned with the perfect cell's. The O is the hydroxyl's, or at a vacancy the one within 4 Å whose level the vacancy changes most, up or down. It's compared with the O at the same site of the perfect film. A film's spectrum would be the mean over all its O. The initial-state shifts aren't corrected for the charged defect's periodic images or background. In, Ga and Zn count as bonded to O within 2.65, 2.35 and 2.5 Å, and to H within 2.45, 2.2 and 2.25, and H to O within 1.3.", "film's_making": "The film is modelled by 7 cubic, periodic and stoichiometric cells of 177 atoms, with no surface and no hydrogen of their own. A learned potential cooled each from a melt, at 30 K/ps from 1,900 to 700 K, at no pressure. Most compositions were cooled more slowly, but those like this one then tend to crystallise. 1 more of this film's cells was dropped for beginning to crystallise. r²SCAN relaxed the cells to zero pressure, though a cube keeps a shear stress of about 1 GPa, and aged them: it put a vacancy (neutral, and +2) or a proton at each O, or a hydride beside each metal atom, relaxed, undid that and relaxed again, and kept any form that was over 0.04 eV lower with no O–O or metal–metal bond. A wider search can still find lower ones. A sputtered or ALD film isn't made so, and its structure may differ.", "known_errors": "At three sites in r²SCAN with a whole hole, a 3×3×3 mesh in place of the four k-points changed the cross-section by 1% on average, and moved the edge and peaks by at most 0.1 eV, though a faint peak can come or go. No larger cell was tried, and no second code has repeated a spectrum.", "lab_check": "Six measured peaks of crystalline β-Ga₂O₃, In₂O₃ and Mg(OH)₂ were compared with our nearest ones. On the scale that we had fixed beforehand, from the highest peaks of ZnO and MgO, r²SCAN's with a whole hole were 1.0 eV off on average, or 30% of the peaks' spacing, which misses our bar of 15%. That matched different peaks of MgO, so after seeing the spectra we set the scale here on ZnO alone. On it the miss is 0.5 eV (15%) with a whole hole in either functional, which is no fresh test. Half a hole does as well on the oxides, but gives no separate first peak in the hydroxide. The heights weren't checked, and we found no measured spectrum of a film like these or of a defect.", "series": "O K edges: added H atoms in amorphous In–Ga–Zn oxide (In:Ga:Zn = 10:1:1)", "cell": {"name": "cell 4, site 170", "atoms_with_no_defect": "In60 Ga6 Zn6 O105", "side_Å": 13.36, "film's_density_g/cm³": 6.57}, "charge": "+1", "hydrogen_is": "a hydroxyl", "atoms_within_4_Å_of_the_defect_or_described_below,_by_their_numbers_in_this_cell,_xyz_in_Å": "H 177: 0.00 0.00 0.00; O 170: 0.30 -0.13 0.93; O 161: 0.29 -0.36 -1.69; Ga 60: 2.00 -0.56 -1.10; In 5: -1.09 0.46 2.36; O 143: -2.55 0.86 0.58; In 57: 1.99 1.12 1.77; O 154: 2.83 0.77 -0.14; In 42: -2.87 -0.73 -0.78; O 124: -1.82 -2.32 -1.38; O 140: -2.20 0.75 -2.30; In 58: 0.11 1.33 -3.02; O 77: -0.47 2.88 -1.79; In 22: -2.27 2.38 -0.95; O 73: 1.22 3.02 1.09; O 145: 2.65 -2.24 -0.64; In 1: -0.63 -1.82 -3.09; O 159: 2.49 -0.95 2.53; O 127: -0.72 -1.65 3.25; In 53: 1.38 3.46 -0.95; O 78: 0.79 0.88 3.67; In 32: -0.70 -3.78 -0.47; In 43: 2.40 -2.70 1.44; O 133: 2.12 2.17 -2.45; O 144: -1.36 2.48 2.82", "about_this_form": ["A wider search in r²SCAN has since found a lower form at this site and charge.", "The film doesn't go back once this defect is undone, so its changes include a lasting rearrangement."], "O": "atom 170", "is": "a hydroxyl's O", "neighbours_(and_how_many_O_each_metal_has)": "In at 2.07 Å (6 O), In at 2.26 Å (6 O); H at 0.984 Å", "from_the_defect_Å": 0.98, "in_the_perfect_film": "In at 2.08 Å (5 O), In at 2.14 Å (6 O), In at 2.25 Å (6 O)", "moved_from_there_Å": 1.98, "initial-state_shift_in_r²SCAN_eV": 0.46, "of_which_the_change_from_the_perfect_film_eV": 0.62, "absorption_in_the_perfect_film": {"cross-section_in_Mb_at_every_0.5_eV_from_528_eV": {"r²SCAN, whole hole": "0.00 0.00 0.00 0.02 0.09 0.22 0.41 0.64 0.88 0.93 0.92 0.81 0.58 0.45 0.41 0.36 0.33 0.35 0.41 0.50 0.64 0.78 0.75 0.64 0.58 0.57 0.59 0.56 0.52 0.48 0.46 0.44 0.41 0.42 0.42 0.38 0.34 0.32 0.32 0.32 0.32", "r²SCAN, half a hole": "0.00 0.00 0.01 0.05 0.14 0.27 0.44 0.69 0.94 1.11 1.15 0.97 0.73 0.58 0.48 0.42 0.41 0.44 0.47 0.58 0.76 0.83 0.78 0.71 0.69 0.74 0.75 0.70 0.63 0.59 0.56 0.51 0.50 0.51 0.47 0.43 0.40 0.38 0.38 0.37 0.36", "LAK, whole hole": "0.00 0.00 0.01 0.04 0.12 0.26 0.47 0.69 0.85 0.84 0.84 0.74 0.56 0.45 0.42 0.37 0.33 0.34 0.39 0.48 0.61 0.74 0.73 0.62 0.56 0.55 0.57 0.55 0.51 0.47 0.45 0.44 0.40 0.41 0.42 0.37 0.34 0.32 0.32 0.32 0.31"}, "peaks_in_eV_(and_Mb)": {"r²SCAN, whole hole": "532.3 (0.93), 538.6 (0.79)", "r²SCAN, half a hole": "532.8 (1.16), 538.4 (0.83), 540.8 (0.75)", "LAK, whole hole": "532.1 (0.86), 538.7 (0.76)"}, "edge_eV": {"r²SCAN, whole hole": 530.59, "r²SCAN, half a hole": 530.42, "LAK, whole hole": 530.47}, "mean_energy_eV": {"r²SCAN, whole hole": 538.29, "r²SCAN, half a hole": 538.29, "LAK, whole hole": 538.27}}, "absorption_with_the_defect": {"cross-section_in_Mb_at_every_0.5_eV_from_528_eV": {"r²SCAN, whole hole": "0.00 0.00 0.00 0.00 0.00 0.00 0.01 0.03 0.08 0.17 0.31 0.47 0.62 0.69 0.78 0.97 1.03 0.81 0.66 0.65 0.64 0.66 0.79 0.97 0.95 0.90 0.80 0.70 0.61 0.59 0.61 0.55 0.47 0.41 0.35 0.32 0.31 0.31 0.30 0.27 0.26", "r²SCAN, half a hole": "0.00 0.00 0.00 0.00 0.00 0.01 0.02 0.05 0.11 0.19 0.31 0.45 0.58 0.66 0.75 0.85 0.86 0.73 0.60 0.57 0.59 0.59 0.73 0.86 0.97 1.04 1.09 1.05 0.92 0.90 0.86 0.79 0.71 0.58 0.45 0.39 0.39 0.39 0.35 0.32 0.32", "LAK, whole hole": "0.00 0.00 0.00 0.00 0.00 0.00 0.01 0.03 0.07 0.16 0.29 0.45 0.59 0.69 0.80 1.01 1.08 0.83 0.66 0.65 0.63 0.63 0.70 0.89 0.92 0.87 0.79 0.70 0.61 0.57 0.60 0.56 0.48 0.42 0.36 0.32 0.31 0.30 0.30 0.27 0.26"}, "peaks_in_eV_(and_Mb)": {"r²SCAN, whole hole": "535.8 (1.05), 539.6 (0.98)", "r²SCAN, half a hole": "535.8 (0.87), 541.1 (1.09)", "LAK, whole hole": "535.8 (1.10), 539.8 (0.93)"}, "edge_eV": {"r²SCAN, whole hole": 532.79, "r²SCAN, half a hole": 532.76, "LAK, whole hole": 532.86}, "mean_energy_eV": {"r²SCAN, whole hole": 539.35, "r²SCAN, half a hole": 539.92, "LAK, whole hole": 539.35}}, "change_from_the_perfect_film_eV": {"edge": {"r²SCAN, whole hole": 2.21, "r²SCAN, half a hole": 2.35, "LAK, whole hole": 2.39}, "mean energy": {"r²SCAN, whole hole": 1.06, "r²SCAN, half a hole": 1.64, "LAK, whole hole": 1.09}}, "run_times": ["r²SCAN ground state, with core levels and field gradients, in VASP, 2 runs (177 to 178 atoms): 527 to 661 s each on 16 vCPUs (Intel Xeon).", "r²SCAN single point with a core hole, and its absorption at that density, in VASP, 2 runs (177 to 178 atoms): 2,054 to 2,724 s each on 16 vCPUs (AMD EPYC, Intel Xeon).", "r²SCAN single point with half a core hole, and its absorption at that density, in VASP, 2 runs (177 to 178 atoms): 2,703 to 3,085 s each on 16 vCPUs (AMD EPYC, Intel Xeon).", "LAK single point with a core hole, and its absorption at that density, in VASP, 2 runs (177 to 178 atoms): 2,427 to 2,932 s each on 16 vCPUs (Intel Xeon).", "LAK ground state, with core levels and field gradients, in VASP, 2 runs (177 to 178 atoms): 662 to 1,038 s each on 16 vCPUs (AMD EPYC, Intel Xeon)."]}